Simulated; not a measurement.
{"formula": "La2Pd6P", "space_group": "R-3m", "property": "electric field gradients and quadrupole couplings", "method": {"name": "r²SCAN", "program": "dft", "known_error": "In our tests on 74 crystals, 83 quadrupole couplings of various elements lay typically 10% from the measured ones, and within 25% four times in five, though small ones can be far off."}, "notes": ["The gradients are for atoms at rest. Vzz is the tensor's principal value of largest size. A coupling is the size of eQVzz/h, for the isotope's tabulated quadrupole moment Q (Stone, IAEA, INDC(NDS)-0833, 2021)."], "caution": "Some of these results are doubtful; see the notes after them.", "structure": {"cell": {"a": 5.811, "c": 17.119}, "sites": [["La", "6c", 0, 0, 0.2669], ["Pd", "18h", 0.1638, 0.8362, 0.566], ["P", "3a", 0, 0, 0]], "relaxed_in": "r²SCAN", "starting_structure": "a calculated one from the Alexandria database"}, "values": {"sites": {"La": {"Vzz_1e21_V_per_m2": -1.97, "asymmetry": 0.0, "Vzz_axis": "along c", "isotope": "139La", "quadrupole_coupling_size_MHz": 9.84, "highest_NQR_line_MHz": 2.11}, "Pd": {"Vzz_1e21_V_per_m2": null}, "P": {"Vzz_1e21_V_per_m2": 0.55, "asymmetry": 0.0}}}, "ground_state": {"method": "r²SCAN", "program": "dft", "energy_above_hull_meV_per_atom": 28, "magnetic_order": "none"}, "notes_on_the_results": {"notes": ["In 10²¹ V/m², Vzz comes out as +10.6 (asymmetry 0.84) at Pd. That isn't given as a value, since it's what is left of large parts that cancel, on which our codes have disagreed.", "At P, a coarser mesh of k-points may change the gradient by up to a quarter, or by 0.04 × 10²¹ V/m² where it is small.", "Where the asymmetry is near 1, Vzz's sign and axis say little."]}, "run_times": {"this_property": ["r²SCAN single point with electric field gradients, 2 runs (9 atoms): 11 s (11×11×11 k-mesh) and 18 s (14×14×14 k-mesh) on 16 vCPUs (AMD EPYC)."]}}